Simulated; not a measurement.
{"formula": "NaSbP2S6", "space_group": "P2_1", "property": "large polarons", "method": {"name": "r²SCAN, by Fröhlich's model and Feynman's solution of it, from the band masses, the Born charges and the vibrations at Γ", "program": "dft", "known_error": "In our tests on six simple semiconductors and halides, the electrons' coupling lay within 20% of the value that follows from measurements in five (listed by Devreese, arXiv:cond-mat/0004497) and was half of it in CuCl (whose measured phonon we took from memory), and holes, edges of d or f bands and compounds of Pb, Bi or Po weren't tested."}, "notes": ["Spin–orbit coupling is left out. Where an edge is made of the levels of Sb, other than s levels, it can change that carrier's mass severalfold, and the other values change with the mass.", "Masses are in electron masses, at the polar phonons' energy from each band edge, and α is the Fröhlich coupling. The model leaves out short-range forces, which can trap a carrier whatever its α.", "Here k is in the reciprocal vectors of the cell that is given.", "The remaining notes are on the crystal's structure and ground state.", "The gap in r²SCAN is typically 20 to 30% too narrow, by our tests.", "With spin–orbit coupling a gap in r²SCAN is usually too narrow, so it needn't be nearer the real one than the gap without."], "caution": "The crystal's structure or ground state is in some doubt; see the notes after the results.", "structure": {"cell": {"a": 6.549, "b": 7.71, "c": 9.41, "beta": 92.62}, "sites": [["Na", "2a", 0.1883, 0, 0.0081], ["Sb", "2a", 0.3212, 0.7017, 0.4801], ["P", "2a", 0.1911, 0.2905, 0.3151], ["P", "2a", 0.3149, 0.5007, 0.1788], ["S", "2a", 0.0685, 0.7016, 0.7748], ["S", "2a", 0.1027, 0.6887, 0.1935], ["S", "2a", 0.159, 0.4057, 0.5131], ["S", "2a", 0.3765, 0.3974, -0.0047], ["S", "2a", 0.4083, 0.0976, 0.3245], ["S", "2a", 0.4341, 0.0771, 0.6943]], "relaxed_in": "r²SCAN", "starting_structure": "a calculated one from the Materials Project"}, "values": {"electron_frohlich_coupling": null, "electron_polaron_binding_meV": null, "electron_polaron_mass_m_e": null, "hole_frohlich_coupling": 4.73, "hole_polaron_binding_meV": 106, "hole_polaron_mass_m_e": null, "mean_longitudinal_polar_phonon_meV": 21}, "ground_state": {"method": "r²SCAN", "program": "dft", "energy_above_hull_meV_per_atom": 5, "magnetic_order": "none"}, "notes_on_the_results": {"notes": ["ε∞ is 5.45 and ε₀ is 14.2, and 1/ε∞ − 1/ε₀, as a mean over directions, is 0.111. The longitudinal polar modes that screen most lie between 9 and 64 meV. One mean stands for them only roughly.", "Electrons, at a point near k = (0.11, 0, 0.11): the conductivity mass is 3.5, and α uses ⟨√m⟩² = 4.6. Summed over the polar modes, α is 6.39, and with a mean phonon of 21 meV the length √(ħ/2mω) is 6.3 Å. The polaron is bound by 151 meV, and its mass is 45. With the band's anisotropy, the coupling adds to the polaron's mass, to first order, as α = 7.54 would in a round band. By direction and band, the masses run from about 3.0 to 22 or more, so one mass stands for them only roughly. The polaron's binding and mass are unsure, since so strongly coupled a carrier may well trap itself and hop, which a large polaron's model doesn't describe. None of these numbers for the electrons counts as a value, since their band is so far from a parabola that the conductivity mass may be far too light.", "Holes, at the zone-boundary point k = (0.5, 0, 0): the conductivity mass is 1.9, and α uses ⟨√m⟩² = 2.5. Summed over the polar modes, α is 4.73, and with a mean phonon of 21 meV the length √(ħ/2mω) is 8.5 Å. The polaron is bound by 106 meV, and its mass is 8.3. With the band's anisotropy, the coupling adds to the polaron's mass, to first order, as α = 5.85 would in a round band. By direction and band, the masses run from about 0.90 to 4.9 or more, so one mass stands for them only roughly. The polaron's mass counts as no value, since at so strong a coupling it rises steeply with any error in α, and the carrier may trap itself. Another valley at a point near k = (0, 0.41, 0), 0.11 eV further from the gap, is left out.", "Each band within 0.12 eV of an edge is calculated out to 0.4 Å⁻¹ from it, and interpolated smoothly between the calculated directions. The conductivity mass is from the carriers' mean squared speed in those bands, by Boltzmann's weights. Their kT is set to two fifths of the phonons' energy, so that a parabolic band's current would be carried at that energy.", "For the coupling and the range of masses, a band is taken as a parabola in each direction, which understates α and the polaron's mass where it flattens further out. Where it doesn't reach the phonons' energy, the parabola is fitted where it comes nearest to that, and is rough. In the coupling, a split-off band counts by its Boltzmann factor at 300 K, or is left out if it's over 0.04 eV away and flat in some direction. A polaron's mass is the conductivity mass times the factor that Feynman's whole solution gives for the ellipsoid that best fits its band.", "The remaining notes are on the crystal's structure and ground state.", "The crystal lies 5 meV per atom above another structure of this formula, one from the Materials Project in space group P2_1/c."]}, "run_times": {"this_property": ["r²SCAN DFPT Γ-point phonons, permittivity and Born charges with their ground state (20 atoms, 36 k-points, further k-points of its own for the field's response): 2.1 min on 16 vCPUs (Intel Xeon).", "r²SCAN DFPT Γ-point phonons with their ground state (20 atoms, 120 k-points): 5.0 min on 16 vCPUs (Intel Xeon).", "r²SCAN single point with band energies, 2 runs (20 atoms, 24 k-points): 40 s (bands at 197 k-points) and 57 s (bands at 105 k-points) on 16 vCPUs (Intel Xeon).", "r²SCAN single point with band energies, 4 runs (20 atoms, 24 k-points): from 17 s (bands at 1 k-point) to 30 s (bands at 9 k-points) on 4 vCPUs (Intel Xeon), summing to 1.7 min.", "Together these used 2.4 vCPU-hours."]}}